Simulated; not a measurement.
{"formula": "MgZnSeS", "space_group": "P3m1", "property": "band gap", "method": {"name": "HSE06, without phonons or spin–orbit coupling, but for the values that name the coupling", "program": "dft", "known_error": "In our tests on 150 semiconductors to which it gave 1 to 4 eV, HSE06 missed the measured gap by 0.3 eV on average, and was up to about 1 eV too narrow in ionic ones."}, "notes": ["The change that spin–orbit coupling makes to the gap is from HSE06 made self-consistent with it.", "In our tests on 16 gaps under 4 eV, HSE06 with the coupling was 0.2 eV narrower than measured on average, and it can be 1 eV narrower in an ionic crystal."], "structure": {"cell": {"a": 4.017, "c": 6.525}, "sites": [["Mg", "1a", 0, 0, 0], ["Zn", "1b", "1/3", "2/3", 0.4746], ["Se", "1a", 0, 0, 0.6025], ["S", "1b", "1/3", "2/3", 0.116]], "relaxed_in": "r²SCAN", "starting_structure": "a calculated one, made by putting other elements into a structure from the Materials Project or the Crystallography Open Database and relaxing it with the learned potential PET-OMat"}, "values": {"band_gap_eV": 3.09, "gap_type": "direct", "valence_top_at": "Γ", "conduction_bottom_at": "Γ", "least_direct_gap_eV": 3.09, "band_gap_with_spin_orbit_eV": 2.96, "least_direct_gap_with_spin_orbit_eV": 2.96}, "ground_state": {"method": "r²SCAN", "program": "dft", "energy_above_hull_meV_per_atom": 24, "band_gap_eV": 2.58, "magnetic_order": "none"}, "run_times": {"this_property": ["HSE06 single point (4 atoms, 144 k-points): 7 s on 16 vCPUs (AMD EPYC).", "r²SCAN+SOC single point with band energies (4 atoms, 75 k-points, with a search for the band edges over many further k-points): 5 s on 16 vCPUs (AMD EPYC).", "HSE06+SOC single point (4 atoms, 144 k-points): 28 s on 16 vCPUs (AMD EPYC).", "Together these used 11 vCPU-minutes."]}}